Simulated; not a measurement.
{"formula": "BiFe2GaO6", "space_group": "C2/c", "property": "electric field gradients and quadrupole couplings", "method": {"name": "r²SCAN+U (U = 2.5 eV on Fe)", "program": "dft", "known_error": "In our tests on 74 crystals, none a known magnet or with a U, 83 quadrupole couplings lay typically 10% from the measured ones, but small ones can be far off, and in four salts with nearly degenerate d orbitals Fe's Mössbauer splittings were mostly 1.6 to 3 times too large."}, "notes": ["The gradients are for atoms at rest. Vzz is the tensor's principal value of largest size. A coupling is the size of eQVzz/h, for the isotope's tabulated quadrupole moment Q (Stone, IAEA, INDC(NDS)-0833, 2021, and for Bi arXiv:2503.19488). A site's number counts its element's sites in the structure's order. The gradients are calculated with harder PAW data than usual, which can change the gradients at elements other than Bi by about a tenth.", "Spin–orbit coupling is left out, which can move the gradients at and beside Bi. In our tests it moved some heavy elements' by next to nothing, and Bi's in Bi₂Se₃ by over half.", "The gradients are those of the magnetic state, whose order, uneven filling of the orbitals or slight distortion can give a site a gradient or an asymmetry that the structure's symmetry forbids. Where it makes a site's atoms differ, the largest is given. An NQR line leaves out the hyperfine field of that order, which would split it.", "The remaining notes are on the crystal's structure and ground state.", "In our tests on oxides, the gap in r²SCAN with a U missed measured ones by 0.5 eV on average, and was about as often too wide as too narrow.", "With spin–orbit coupling a gap in r²SCAN+U is usually too narrow, so it needn't be nearer the real one than the gap without.", "r²SCAN+U can choose the wrong magnetic order, or give one to a crystal that really has none."], "caution": "Some of these results are doubtful; see the notes after them.", "values": {"sites": {"Bi": {"Vzz_1e21_V_per_m2": 31.1, "asymmetry": 0.1, "Vzz_axis": "at 65° to its shortest bond (to O)", "isotope": "209Bi", "quadrupole_coupling_size_MHz": 317, "highest_NQR_line_MHz": 52.8}, "Fe": {"Vzz_1e21_V_per_m2": 2.59, "asymmetry": 0.58}, "Ga": {"Vzz_1e21_V_per_m2": -11.3, "asymmetry": 0.58, "isotope": "69Ga", "quadrupole_coupling_size_MHz": 46.8, "highest_NQR_line_MHz": 24.7}, "O1": {"Vzz_1e21_V_per_m2": -6.68, "asymmetry": 0.91, "isotope": "17O", "quadrupole_coupling_size_MHz": 4.13, "highest_NQR_line_MHz": 1.11}, "O2": {"Vzz_1e21_V_per_m2": 3.4, "asymmetry": 0.33, "isotope": "17O", "quadrupole_coupling_size_MHz": 2.11, "highest_NQR_line_MHz": 0.619}, "O3": {"Vzz_1e21_V_per_m2": -1.92, "asymmetry": 0.86, "isotope": "17O", "quadrupole_coupling_size_MHz": 1.19, "highest_NQR_line_MHz": 0.322}}}, "structure": {"cell": {"a": 9.074, "b": 10.951, "c": 6.173, "beta": 116.18}, "sites": [["Bi", "4e", 0, 0.1012, 0.25], ["Fe", "8f", 0.1311, 0.4211, 0.1665], ["Ga", "4e", 0, 0.804, 0.25], ["O", "8f", 0.1005, 0.2566, 0.0542], ["O", "8f", 0.1236, 0.4449, 0.4671], ["O", "8f", 0.1234, 0.0743, 0.6819]], "relaxed_in": "r²SCAN+U (U = 2.5 eV on Fe)", "starting_structure": "a calculated one from the Alexandria database"}, "ground_state": {"method": "r²SCAN+U", "program": "dft", "energy_above_hull_meV_per_atom": 119, "magnetic_order": "antiferromagnetic"}, "notes_on_the_results": {"notes": ["By Löwdin's projections, Bi's p orbital along the axis of Vzz holds 0.46 electrons, and the two across it 0.52 each on average. These counts move charge from anions to cations, so they compare only between sites with like neighbours, and to about 0.03 electron. In our tests an imbalance of under 0.2 electron followed the gradient poorly.", "Where the asymmetry is near 1, Vzz's sign and axis say little."]}, "run_times": {"this_property": ["r²SCAN+U single point with electric field gradients (20 atoms, 144 k-points, spin-polarised, 800 eV cutoff): 1.8 min on 16 vCPUs (AMD EPYC).", "r²SCAN+U single point (20 atoms, 144 k-points, spin-polarised): 56 s on 16 vCPUs (AMD EPYC).", "Together these used 43 vCPU-minutes."]}}